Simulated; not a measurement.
{"formula": "Zr6Cu7Zn16", "space_group": "Fm-3m", "property": "phonon-limited electrical resistivity", "method": {"name": "An attempt at harmonic phonons and their coupling to the electrons by linear response in r²SCAN, without spin–orbit coupling", "program": "dft", "known_error": "In our tests, several metals that have been made had an imaginary phonon in PBEsol, and of the 48 that didn't, three had one in r²SCAN."}, "values": {"resistivity_300K_microohm_cm": null}, "structure": {"cell": {"a": 11.995}, "sites": [["Zr", "24e", 0.3033, 0, 0], ["Cu", "4a", 0, 0, 0], ["Cu", "24d", 0, 0.25, 0.25], ["Zn", "32f", 0.12, 0.12, 0.12], ["Zn", "32f", 0.3319, 0.3319, 0.3319]], "relaxed_in": "r²SCAN", "starting_structure": "a calculated one from the Materials Project"}, "ground_state": {"method": "r²SCAN", "program": "dft", "energy_above_hull_meV_per_atom": 0, "magnetic_order": "none"}, "notes_on_the_results": {"notes": ["No value is given. In r²SCAN it has an imaginary harmonic phonon, of 1.4i meV at q = (1, 0, 0) in the reciprocal axes of the cell that is given, which is small enough to be an error of the meshes or the functional. In that phonon, Zr has 45% of the atoms' mean square displacement, Zn 36% and Cu 19%. Of the mean square motion between Zr and its nearest neighbours (Zn and Cu), 15% is along the bonds and the rest across them. There were 2 runs, in which the phonons' mesh, the k-points and the Fermi surface's mesh stood for supercells of the following widths. At 12, 36 and 96 Å, a calculated phonon was imaginary, at 1.2i meV. At 12, 48 and 96 Å, a calculated phonon was imaginary, at 1.4i meV."]}, "run_times": {"this_property": ["r²SCAN single point (29 atoms, 3×3×3 k-mesh): 10 s on 4 vCPUs (AMD EPYC).", "r²SCAN single point (29 atoms, 6×6×6 k-mesh): 8 s on 16 vCPUs (AMD EPYC).", "r²SCAN relaxation (29 atoms, 5×5×5 k-mesh, 2 steps): 9 s on 16 vCPUs (AMD EPYC).", "r²SCAN DFPT electron–phonon coupling with its ground state, Boltzmann resistivity and Eliashberg equations, stopped early after an imaginary phonon, 2 runs (29 atoms, 4-point q-mesh): 2.7 h (108 k-points) and 6.1 h (256 k-points) on 60 vCPUs (Intel Xeon).", "Together these used 525 vCPU-hours."]}}